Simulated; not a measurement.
{"material": "amorphous SiO₂/largely crystalline HfO₂ with an oxide layer of 75% Ac and 25% Gd", "family": "dipole layers between amorphous silica and largely crystalline hafnia", "design": {"dopant": "Gd", "codopant": "Ac", "share": 75}, "added_cations_1e14_per_cm2": {"Ac": 5.44, "Gd": 1.81}, "method": "Learned potentials made this structure. NEP89 quenched the two films, and PET-MAD relaxed them, and then, with every mass set to 25 u, melted the middle of the stack at 5000 K, held it at 3200 K for 4.5 ps, cooled it to 1400 K in 9 ps and then to 100 K, and relaxed it. r²SCAN in VASP at 420 eV (PAW, Γ point, dipole correction) then relaxed it for up to 12 steps, towards 0.12 eV/Å. Atoms tagged 0 stayed where the potentials put them, and those tagged 2 moved as one body. A threshold shift is the vacuum step of a blank, which is the same stack with a layer of HfO₂, less this stack's. The learned potential is poor for open 4f shells, so it melted Y in place of Gd, and only the DFT relaxation tells the two apart. There Gd is trivalent, with its 4f electrons held in the core, so their levels are left out of the gap. Our DFT code has no PAW file of Eu, Gd or Yb with 4f in the core, so VASP calculated these cells. The undoped ones are our DFT code's.", "check_against_measurements": "This method missed its check: for six elements, differences between mean shifts were 0.32 V off, where 0.25 was allowed and predicting no change gives 0.44. That supports a large change's direction, and not its size. The other quantities are unchecked. No measured shift was compared for Ac. Measured with Gd alone, in other stacks: about −0.35 V from a cap of unknown dose, though +0.11 V without the gate's silicon overlayer (Caraveo-Frescas et al., Applied Physics Letters, 2012).", "limits": "There is no silicon channel, gate metal or fixed charge, and the layer was put at the interface by hand. The potentials have no explicit long-range electrostatics. PET-MAD's energies favour large dipoles more than r²SCAN's do, so it probably exaggerates differences between layers. The slab's free faces can set its gap. The melt's height is fixed by an assumed volume for each oxide, which the added thickness mostly repeats.", "note": "This is one small glass. Its step scatters from glass to glass by 0.6 to 1.2 V, depending on the layer, so only the mean of many is a prediction. A state's shares are of its weight inside VASP's PAW spheres, and another division would give other shares.", "zero_of_the_shifts": "The blank only adds HfO₂ to HfO₂, which should shift nothing, yet its vacuum step lies 0.26 ± 0.05 V from that of the stack with no layer, for an unknown cause. So the zero of these shifts is unsure by about that much, and those from the blank were mostly more negative than the measured ones.", "threshold_shift_of_all_cells_V": {"mean": -0.62, "standard_error": 0.065, "cells": 128, "mean_from_the_stack_with_no_layer": -0.355}, "r2SCAN": {"vacuum_step_hafnia_less_silica_eV": 0.155, "slab_gap_eV": 3.789, "highest_filled_state_shares": {"Si": 0.0, "O": 0.88, "Hf": 0.03, "Gd": 0.0, "Ac": 0.1}, "lowest_empty_state_shares": {"Si": 0.25, "O": 0.54, "Hf": 0.03, "Gd": 0.11, "Ac": 0.07}, "threshold_shift_V": -1.547, "largest_force_left_eV_per_angstrom": 0.112, "dopants": {"Ac": {"effective_coordination_number": 6.16, "oxygen_bond_angstrom": 2.564, "share_of_its_oxygens_on_Si": 0.1, "share_of_its_oxygens_on_Hf": 0.9}, "Gd": {"effective_coordination_number": 4.5, "oxygen_bond_angstrom": 2.206, "share_of_its_oxygens_on_Si": 0.44, "share_of_its_oxygens_on_Hf": 0.56}}, "Si_O_Si_bridges": 45, "oxygens_on_one_Si": 6, "O_O_bonds": 0}, "structure_from_the_learned_potentials": {"cell_angstrom": [10.5, 10.5, 30.0], "elements": "Si O O O O O O O O O Si Si O Si O O O O O Si O O Si Si Si O O Si O O O O O Si Si Si Si O O O Si O Si O O Si O Si O O O O O O O Si Si O O Si O Si Si O O Si O O O O O Si Hf Hf O Hf Hf O O O Hf O Hf O O O O O O O O O O O Hf Hf O O O O O O O O O O O Hf O O O Hf O Hf Hf O Hf O O Hf O Hf Hf O O Hf O O Hf O O Hf Hf O Hf O O O Hf O Hf O O Hf O O O O Gd O O O O O O O Ac Ac Ac Ac Gd O Ac Ac", "tags": "01001000000011111010000110011010001111010101011010101011001001100001111011121212221222222221112211222112122112121211121212221112211121211112122111111111111111111111", "positions_angstrom": [[1.001, 0.464, 6.365], [0.767, 9.186, 10.038], [0.733, 9.462, 5.738], [10.414, 1.648, 6.024], [0.498, 10.286, 12.399], [9.079, 9.995, 8.702], [3.467, 5.588, 7.577], [7.79, 6.24, 5.377], [2.524, 7.428, 5.752], [0.857, 7.606, 7.69], [3.625, 1.691, 6.829], [9.263, 5.832, 5.96], [9.569, 2.199, 12.327], [3.94, 8.397, 11.059], [7.02, 1.594, 12.837], [7.578, 3.985, 12.289], [7.448, 6.63, 11.847], [1.061, 4.887, 7.927], [0.494, 7.666, 12.182], [0.24, 6.236, 8.32], [2.949, 3.075, 7.315], [9.174, 3.035, 8.057], [0.988, 7.881, 6.088], [8.146, 5.224, 11.443], [3.152, 5.357, 11.05], [4.939, 6.402, 5.429], [7.831, 2.153, 5.999], [0.392, 1.34, 11.842], [0.168, 6.379, 9.916], [4.55, 7.909, 7.509], [4.737, 1.426, 10.478], [6.599, 3.22, 8.057], [0.977, 0.293, 7.971], [2.572, 4.368, 8.19], [7.991, 2.459, 11.909], [0.07, 10.416, 9.215], [0.41, 6.207, 11.488], [7.459, 8.985, 10.571], [10.41, 6.859, 5.367], [5.272, 8.202, 11.996], [3.802, 6.824, 6.544], [7.844, 2.31, 10.299], [9.294, 2.764, 6.433], [8.082, 4.811, 9.866], [5.089, 1.95, 6.161], [6.55, 7.74, 11.089], [2.893, 4.33, 9.781], [7.906, 3.385, 9.034], [4.246, 4.631, 11.929], [3.947, 0.714, 8.062], [7.181, 0.384, 15.101], [9.305, 6.053, 7.584], [0.138, 1.178, 10.245], [6.349, 5.993, 7.539], [1.711, 5.336, 11.871], [6.263, 1.583, 14.32], [7.565, 9.588, 9.033], [6.233, 4.165, 5.602], [2.666, 8.865, 16.091], [6.339, 5.727, 5.932], [6.504, 0.295, 8.807], [4.91, 0.366, 9.303], [1.114, 9.033, 11.596], [2.498, 0.951, 5.917], [7.126, 8.416, 8.014], [6.422, 2.822, 6.47], [9.533, 4.225, 5.707], [9.657, 5.377, 12.074], [5.848, 7.022, 9.821], [3.318, 6.938, 10.641], [4.377, 9.389, 9.86], [5.906, 7.376, 8.244], [6.343, 9.846, 16.736], [9.076, 3.124, 20.388], [0.118, 0.323, 17.45], [8.762, 7.058, 24.204], [5.28, 8.525, 20.338], [1.759, 8.312, 22.62], [2.704, 0.988, 18.162], [1.762, 0.337, 22.814], [3.511, 9.724, 23.103], [5.261, 8.312, 22.622], [1.074, 2.101, 17.75], [0.014, 5.908, 24.628], [3.511, 3.101, 24.575], [8.762, 5.585, 22.818], [0.012, 8.348, 24.576], [5.26, 3.061, 22.618], [7.007, 3.1, 24.574], [7.011, 8.35, 24.579], [3.513, 0.661, 24.628], [10.128, 8.603, 20.22], [4.072, 5.515, 16.593], [2.173, 3.851, 18.195], [3.512, 4.473, 23.103], [0.012, 9.722, 23.106], [6.808, 9.683, 20.888], [8.007, 9.921, 17.997], [0.012, 3.099, 24.573], [7.01, 0.66, 24.633], [1.762, 3.062, 22.618], [3.513, 9.305, 20.906], [10.353, 4.651, 21.032], [3.512, 5.91, 24.631], [3.511, 4.35, 20.97], [8.761, 8.312, 22.622], [5.263, 0.336, 22.814], [6.93, 0.671, 19.405], [0.466, 2.577, 19.657], [5.26, 5.587, 22.815], [6.911, 1.814, 17.616], [7.011, 9.723, 23.108], [4.546, 0.178, 16.342], [1.763, 7.057, 24.202], [5.37, 3.699, 20.49], [2.079, 2.39, 15.866], [9.311, 0.498, 15.887], [8.76, 0.336, 22.819], [8.642, 4.085, 18.719], [5.262, 1.808, 24.202], [8.566, 1.286, 20.202], [8.761, 1.808, 24.203], [5.261, 7.058, 24.204], [7.01, 5.911, 24.628], [7.106, 5.421, 16.969], [7.882, 3.532, 16.868], [1.473, 6.085, 19.53], [0.012, 0.66, 24.629], [1.763, 1.809, 24.201], [1.519, 8.794, 18.402], [6.224, 7.934, 16.504], [3.349, 9.61, 17.816], [7.01, 4.473, 23.103], [1.753, 2.062, 12.344], [0.012, 4.473, 23.103], [9.536, 7.133, 17.895], [7.223, 4.307, 20.991], [6.359, 6.965, 19.642], [9.969, 9.051, 18.256], [1.764, 5.587, 22.812], [1.688, 4.232, 20.125], [3.508, 8.351, 24.573], [8.761, 3.062, 22.62], [5.471, 6.334, 17.726], [6.315, 2.858, 15.295], [2.728, 9.108, 11.929], [9.501, 9.04, 15.945], [0.476, 5.826, 15.365], [1.789, 8.007, 20.408], [5.398, 1.895, 19.866], [0.084, 0.992, 14.577], [9.721, 2.52, 16.653], [5.389, 9.817, 18.634], [4.686, 1.397, 13.836], [3.976, 7.697, 18.666], [5.265, 4.483, 18.702], [4.353, 2.877, 17.072], [8.679, 6.514, 20.153], [8.693, 6.74, 15.634], [1.961, 6.467, 17.054], [3.956, 2.501, 12.034], [8.664, 4.346, 15.171], [2.459, 0.222, 14.676], [0.262, 3.653, 14.502]]}, "structure_after_r2SCAN": {"cell_angstrom": [10.5, 10.5, 30.0], "elements": "Si O O O O O O O O O Si Si O Si O O O O O Si O O Si Si Si O O Si O O O O O Si Si Si Si O O O Si O Si O O Si O Si O O O O O O O Si Si O O Si O Si Si O O Si O O O O O Si Hf Hf O Hf Hf O O O Hf O Hf O O O O O O O O O O O Hf Hf O O O O O O O O O O O Hf O O O Hf O Hf Hf O Hf O O Hf O Hf Hf O O Hf O O Hf O O Hf Hf O Hf O O O Hf O Hf O O Hf O O O O Gd O O O O O O O Ac Ac Ac Ac Gd O Ac Ac", "tags": "01001000000011111010000110011010001111010101011010101011001001100001111011121212221222222221112211222112122112121211121212221112211121211112122111111111111111111111", "positions_angstrom": [[1.001, 0.464, 6.365], [0.762, 9.176, 10.019], [0.733, 9.462, 5.738], [10.414, 1.648, 6.024], [0.403, 10.248, 12.374], [9.079, 9.995, 8.702], [3.467, 5.588, 7.577], [7.79, 6.24, 5.377], [2.524, 7.428, 5.752], [0.857, 7.606, 7.69], [3.625, 1.691, 6.829], [9.263, 5.832, 5.96], [9.459, 2.167, 12.32], [3.912, 8.406, 11.058], [6.9, 1.583, 12.832], [7.481, 3.98, 12.248], [7.423, 6.622, 11.817], [1.061, 4.887, 7.927], [0.457, 7.642, 12.16], [0.24, 6.236, 8.32], [2.949, 3.075, 7.315], [9.174, 3.035, 8.057], [0.988, 7.881, 6.088], [8.099, 5.205, 11.426], [3.148, 5.36, 11.055], [4.939, 6.402, 5.429], [7.831, 2.153, 5.999], [0.298, 1.32, 11.88], [0.145, 6.388, 9.901], [4.55, 7.909, 7.509], [4.719, 1.462, 10.463], [6.599, 3.22, 8.057], [0.977, 0.293, 7.971], [2.572, 4.368, 8.19], [7.887, 2.439, 11.913], [0.068, 10.42, 9.229], [0.377, 6.18, 11.48], [7.45, 8.982, 10.565], [10.41, 6.859, 5.367], [5.252, 8.214, 11.992], [3.802, 6.824, 6.544], [7.805, 2.311, 10.284], [9.294, 2.764, 6.433], [8.055, 4.82, 9.833], [5.089, 1.95, 6.161], [6.529, 7.747, 11.094], [2.91, 4.336, 9.766], [7.906, 3.385, 9.034], [4.216, 4.634, 11.961], [3.947, 0.714, 8.062], [7.002, 0.27, 15.074], [9.305, 6.053, 7.584], [0.111, 1.176, 10.255], [6.349, 5.993, 7.539], [1.687, 5.322, 11.819], [6.127, 1.487, 14.325], [7.565, 9.588, 9.033], [6.233, 4.165, 5.602], [2.538, 8.733, 16.117], [6.339, 5.727, 5.932], [6.504, 0.295, 8.807], [4.908, 0.379, 9.32], [1.071, 9.016, 11.591], [2.498, 0.951, 5.917], [7.126, 8.416, 8.014], [6.422, 2.822, 6.47], [9.533, 4.225, 5.707], [9.617, 5.334, 12.019], [5.84, 7.03, 9.81], [3.32, 6.939, 10.618], [4.378, 9.401, 9.863], [5.906, 7.376, 8.244], [6.188, 9.729, 16.737], [8.862, 3.006, 20.4], [-0.039, 0.206, 17.411], [8.544, 6.937, 24.2], [5.087, 8.418, 20.337], [1.541, 8.191, 22.616], [2.499, 0.841, 18.153], [1.544, 0.217, 22.81], [3.293, 9.603, 23.099], [5.043, 8.191, 22.618], [0.893, 1.979, 17.775], [-0.204, 5.787, 24.624], [3.293, 2.98, 24.571], [8.544, 5.465, 22.814], [-0.207, 8.227, 24.572], [5.042, 2.941, 22.614], [6.789, 2.979, 24.57], [6.793, 8.23, 24.575], [3.295, 0.54, 24.624], [9.94, 8.545, 20.197], [3.923, 5.404, 16.61], [2.007, 3.687, 18.251], [3.294, 4.352, 23.099], [-0.207, 9.602, 23.102], [6.574, 9.605, 20.903], [7.826, 9.855, 18.006], [-0.206, 2.979, 24.569], [6.792, 0.54, 24.629], [1.544, 2.942, 22.614], [3.337, 9.21, 20.928], [10.141, 4.503, 21.051], [3.294, 5.79, 24.627], [3.292, 4.221, 20.99], [8.542, 8.192, 22.618], [5.045, 0.216, 22.81], [6.734, 0.558, 19.4], [0.242, 2.451, 19.656], [5.042, 5.466, 22.811], [6.763, 1.702, 17.6], [6.793, 9.602, 23.104], [4.394, 0.054, 16.366], [1.545, 6.937, 24.198], [5.156, 3.576, 20.504], [1.908, 2.297, 15.899], [9.134, 0.421, 15.898], [8.542, 0.215, 22.815], [8.463, 3.966, 18.74], [5.044, 1.687, 24.198], [8.327, 1.186, 20.23], [8.543, 1.688, 24.199], [5.043, 6.937, 24.2], [6.792, 5.79, 24.624], [6.912, 5.285, 17.018], [7.724, 3.427, 16.892], [1.232, 5.923, 19.542], [-0.206, 0.54, 24.625], [1.544, 1.689, 24.198], [1.336, 8.69, 18.375], [6.048, 7.828, 16.524], [3.196, 9.497, 17.836], [6.792, 4.353, 23.099], [1.651, 2.048, 12.376], [-0.206, 4.353, 23.099], [9.384, 7.052, 17.893], [7.006, 4.173, 21.001], [6.174, 6.878, 19.644], [9.796, 8.96, 18.237], [1.546, 5.467, 22.808], [1.474, 4.086, 20.139], [3.289, 8.23, 24.57], [8.542, 2.941, 22.616], [5.3, 6.215, 17.752], [6.151, 2.765, 15.289], [2.686, 9.102, 11.904], [9.246, 8.975, 15.944], [0.291, 5.758, 15.326], [1.605, 7.876, 20.389], [5.206, 1.809, 19.799], [-0.124, 0.902, 14.552], [9.566, 2.417, 16.688], [5.224, 9.688, 18.632], [4.568, 1.265, 13.813], [3.77, 7.585, 18.712], [5.05, 4.418, 18.764], [4.182, 2.782, 17.111], [8.51, 6.401, 20.154], [8.48, 6.638, 15.648], [1.772, 6.389, 17.059], [3.865, 2.474, 12.084], [8.483, 4.211, 15.194], [2.313, 0.128, 14.759], [0.105, 3.538, 14.552]]}, "run_times": ["melt and quench of 2 cells with the learned potential PET-MAD, 64 runs (164 atoms): 2,941 to 5,178 s each on 4 vCPUs (AMD EPYC, Intel Xeon).", "r²SCAN relaxation in VASP, 128 runs (164 atoms): 1,108 to 4,688 s each on 16 vCPUs (AMD EPYC, Intel Xeon).", "HSE06 single point in VASP, 4 runs (164 atoms): 1,620 to 2,258 s each on 16 vCPUs (AMD EPYC, Intel Xeon)."]}